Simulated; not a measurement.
{"formula": "Sc4NbGa3", "space_group": "I4/mcm", "property": "relaxed structure and formation energy", "method": {"name": "r²SCAN", "program": "dft", "known_error": "On alloys and other crystals with few anions or none in our tests, it missed measured formation enthalpies by 0.05 eV per atom and volumes by 1.5% on average. Its competing phases and elements may have used any of our builds. Put on one zero, their energies agreed within 0.13 meV per atom in nine of ten, but about one magnetic run in fifty ended in another state."}, "notes": ["A learned potential took the relaxation's first steps, and DFT finished it. No distortion of lower symmetry was looked for, except any that an order of spins or orbitals brings, so the crystal may be unstable against one.", "The hull is built from a list of measured and predicted phases of these elements, in the same method. Most of those were relaxed by a learned potential and then loosely by DFT, which in a few left the potential's cell as it was.", "In our tests the cohesive energies of 22 transition metals missed by 0.4 eV per atom on average, and a compound carries its elements' errors in proportion.", "The states at the Fermi level are averaged over about 0.1 eV.", "A label such as Ga1 counts that element's sites, in the structure's order.", "The formation energy is relative to hcp Sc (ferromagnetic in r²SCAN, unlike the real metal; the moments lower that metal by about 40 meV per Sc atom), bcc Nb and α-Ga.", "Our list of phases has no other structure of this formula, so none was compared."], "caution": "Some of these results are doubtful; see the notes after them.", "values": {"formation_energy_eV_per_atom": -0.589, "energy_above_hull_meV_per_atom": 0, "cohesive_energy_eV_per_atom": 4.47, "band_gap_eV": 0.0, "states_at_fermi_level_per_eV_per_atom": 0.4, "unenhanced_sommerfeld_coefficient_mJ_per_K2_per_mol_of_atoms": 0.95, "density_g_per_cm3": 5.19, "volume_Å3_per_atom": 19.29, "magnetic_order": "antiferromagnetic", "kind_of_order_is_decided_in_this_method": true, "net_moment_μB_per_formula_unit": 0.0, "dimensions_of_bonding": 3, "is_polar": false, "nearest_neighbours_Å": {"Ga–Ga": 2.62, "Nb–Nb": 2.62, "Nb–Ga": 2.77, "Sc–Ga": 2.87}, "neighbours": {"Sc": "6 Ga at 2.87 to 3.05 Å, 7 Sc at 3.03 to 3.61 Å and 2 Nb at 3.42 Å", "Nb": "2 Nb at 2.62 Å, 4 Ga at 2.77 Å and 8 Sc at 3.42 Å", "Ga1": "2 Ga at 2.62 Å and 8 Sc at 2.87 Å", "Ga2": "2 Nb at 2.77 Å and 8 Sc (2 at 2.89, 2 at 2.92 and 4 at 3.05 Å)"}, "lowest_mixture_of_other_formulas": [{"formula": "Sc3Ga2", "space_group": "I4/mcm", "share_of_atoms": 0.625, "formation_energy_eV_per_atom": -0.643, "structure_is_from": "the Materials Project"}, {"formula": "ScNbGa", "space_group": "P4/nmm", "share_of_atoms": 0.375, "formation_energy_eV_per_atom": -0.488, "structure_is_from": "OQMD"}], "energy_above_that_mixture_meV_per_atom": -4}, "structure": {"cell": {"a": 10.851, "c": 5.242}, "sites": [["Sc", "16k", 0.0815, 0.2208, 0], ["Nb", "4b", 0, 0.5, 0.25], ["Ga", "4a", 0, 0, 0.25], ["Ga", "8h", 0.1591, 0.6591, 0]], "relaxed_in": "r²SCAN", "before_relaxation": {"source": "a guess, made by putting other elements into another crystal's structure, and relaxing or resizing it with learned potentials", "space_group": "I4/mcm", "cell": {"a": 10.852, "c": 5.299}, "sites": [["Sc", "16k", 0.0822, 0.2218, 0], ["Nb", "4b", 0, 0.5, 0.25], ["Ga", "4a", 0, 0, 0.25], ["Ga", "8h", 0.158, 0.658, 0]]}}, "notes_on_the_results": {"notes": ["The relaxed crystal is itself among the listed phases, one built by analogy with a form of Zr₄NbGa₃.", "Only some starts reach its moments, and DFT often gives such a metal moments that the real one lacks, so this one's may not be real."]}, "run_times": {"relaxation_and_ground_state": ["The learned potential PET-MAD, first guess at the structure, which DFT may not use (16 atoms): 8 s on 4 vCPUs (AMD EPYC).", "r²SCAN single point, 3 runs (16 atoms): from 14 s (160 k-points, light settings) to 26 s (320 k-points) on 4 vCPUs (AMD EPYC), summing to 59 s.", "r²SCAN single point, 11 runs (spin-polarised): from 9 s (16 atoms, 160 k-points, light settings) to 81 s (32 atoms, 96 k-points, light settings) on 16 vCPUs (AMD EPYC), summing to 6.1 min.", "r²SCAN relaxation (16 atoms, 160 k-points, spin-polarised, 5 steps): 23 s on 16 vCPUs (AMD EPYC).", "r²SCAN single point with band energies (32 atoms, 160 k-points, bands at 66 k-points, spin-polarised): 81 s on 16 vCPUs (AMD EPYC).", "Together these used 2.2 vCPU-hours."]}}